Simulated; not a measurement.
{"formula": "Li2SrCoO4", "space_group": "I-42m", "property": "magnetocrystalline anisotropy and orbital moments", "method": {"name": "r²SCAN with spin–orbit coupling, in the projected form, by second variation", "program": "dft", "known_error": "On insulators with first-row d³ or high-spin d⁵ ions in our tests, it missed the measured anisotropy by up to 0.35 meV per magnetic atom. On eight of those in the DFT code, second variation missed by up to 0.13 meV, which was half of that crystal's measured value, and gave the wrong sign for one with a tiny anisotropy. r²SCAN has no unique form for spins that can tilt. On 60 random magnets with small cells, in the DFT code but with older PAW data and coarser k-meshes, the spin–orbit part in its multicollinear form, which we trust less, differed from the projected form's by a median of 21%, and had the other sign for 6. In the projected form, second variation came within 10% of self-consistent runs for 56 of the 58 of those that had both."}, "notes": ["The anisotropy is for 0 K, and includes the dipolar energy. We haven't tested the orbital moments against measurements.", "The remaining notes are on the crystal's structure and ground state.", "In our tests on oxides, the gap in r²SCAN with a U missed measured ones by 0.5 eV on average, and was about as often too wide as too narrow.", "r²SCAN+U can choose the wrong magnetic order, or give one to a crystal that really has none."], "caution": "Some of these results are doubtful; see the notes after them.", "values": {"anisotropy_constant_MJ_per_m3": -0.038, "anisotropy_energy_meV_per_magnetic_atom": -0.022, "easy_plane_at_right_angles_to": "c", "direction_is_clear_of_the_known_error": false, "spin_magnetisation_T": 0.62, "orbital_moments_μB": {"spins along c": {"Co": 0.038, "O": 0.003}, "spins along a": {"Co": 0.038, "O": 0.003}}}, "structure": {"cell": {"a": 5.287, "c": 6.725}, "sites": [["Li", "4d", 0, 0.5, 0.25], ["Sr", "2a", 0, 0, 0], ["Co", "2b", 0, 0, 0.5], ["O", "8i", 0.1958, 0.1958, 0.3442]], "relaxed_in": "r²SCAN+U (U = 2.3 eV on Co)", "starting_structure": "a calculated one from the Alexandria database"}, "ground_state": {"method": "r²SCAN+U", "program": "dft", "energy_above_hull_meV_per_atom": 38, "magnetic_order": "ferromagnetic"}, "notes_on_the_results": {"notes": ["Spin–orbit coupling is added to the collinear state by second variation. In r²SCAN the spin moments within atomic spheres are Co 3.00, O 0.37 μB. This calculation leaves out the U, so its moments and gap differ from the ground state's. The magnetic atoms are taken to be those of Co. Without spin–orbit coupling, and on a rough k-mesh, the gap is about 1.3 eV.", "The spins come out lying in the plane at right angles to c. Along c they cost 0.0221 meV per magnetic atom more, so K = −0.0377 MJ/m³, to within about 0.0066 from the k-points and their smearing. K is less than semilocal functionals usually miss by in an insulator, so which direction is easier isn't settled.", "In meV per magnetic atom, the energy along a less that along c is made of −0.0259 from spin–orbit coupling in second variation and +0.0037 from the dipolar fields between the atoms (without a sample's shape). Half the change in each element's spin–orbit energy is Li +0.0000, Sr +0.0110, Co −0.0276, O −0.0092. That splits what two elements cause together equally between them, and would add up to the first part if second order were exact.", "Orbital moments are means over a site's atoms, projected on orthogonalised (Löwdin) atomic orbitals, in second variation, and positive where parallel to the atom's spin.", "The anisotropy field 2|K|/M would be 0.153 T, but no field, magnetic hardness or energy product is given as a value, since K's sign isn't settled.", "The dipolar part is summed over the spin density of the run without spin–orbit coupling. It leaves out each atom's field on itself, taking an atom to be all the points that lie nearest to it. With touching spheres as the atoms, it would be +0.0034 meV per magnetic atom, in place of +0.0037.", "In its projected form, r²SCAN sees the spin density only along the direction that is being tested, so a tilt of the spins away from that direction has no exchange field.", "The finest k-mesh has 1,000 points, with a smearing of 0.05 eV. The directions are compared by their free energies at that smearing. The PAW data and the cutoff, of 594 eV, are the defaults of the DFT code."]}, "run_times": {"this_property": ["r²SCAN single point (8 atoms, 5×5×5 k-mesh, spin-polarised): 6 s on 4 vCPUs (Intel Xeon).", "NumPy and SciPy, dipolar sum over the spin density: 3 s on 4 vCPUs (Intel Xeon).", "r²SCAN single point with force-theorem magnetic anisotropy, continued from the converged state (8 atoms, 5×5×5 k-mesh, 10×10×10 k-mesh for the non-self-consistent bands, spin-polarised): 47 s on 4 vCPUs (Intel Xeon).", "Together these used 3.7 vCPU-minutes."]}}